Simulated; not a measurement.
{"formula": "RbGeNbS5", "space_group": "P-1", "property": "orbital make-up of the electronic states", "method": {"name": "r²SCAN+rVV10, with Löwdin's projections of the states", "program": "our DFT code", "known_error": "In our tests on 61 crystals, our DFT code and VASP agreed within 0.05 eV on a centre and 1 point on a share nine times in ten, but another choice of orbitals often changes a share by 10 to 60% of itself, and typically moves a centre by 0.1 eV, or by 0.3 for an early metal's d and 0.7 for a metal's p."}, "notes": ["Our DFT code projects the states on free atoms' orbitals, made orthogonal by Löwdin's method, and our own script averages over energy, so counts and shares are approximate.", "A shell's centre is the mean energy of the middle 80% of its filled states, over all its element's atoms, and its marks are the means around their 10% and 90% points. Its count includes its share of the bonds, so a formally empty shell has one too.", "Energies are from the valence-band top, and states are counted down to −17 eV. A shell may have gaps between its marks, so its centre is a mean and needn't be a level. Weight in a distant band can pull a mark far out, and the centre too.", "The shares of the highest filled and the lowest empty state are means over any states that are degenerate with them. Those within 0.3 eV can differ, since a flatter band nearby can outweigh that state.", "The rest of the states lies in shells that aren't named, such as most elements' outer s, or in no orbital, as between the atoms. Most metals' empty p shells aren't projected on, so their neighbours' counts and shares take in part of that weight.", "These states are calculated without spin–orbit coupling, which would split Rb 4p.", "The remaining notes are on the crystal's structure and ground state.", "The gap in r²SCAN+rVV10 is typically 20 to 30% too narrow, by our tests."], "structure": {"cell": {"a": 7.049, "b": 7.001, "c": 8.95, "alpha": 70.77, "beta": 78.67, "gamma": 74.73}, "sites": [["Rb", "2i", 0.0814, 0.373, 0.3162], ["Ge", "2i", 0.4806, 0.7074, 0.3781], ["Nb", "2i", 0.2628, 0.9597, 0.994], ["S", "2i", 0.0648, 0.7626, 0.969], ["S", "2i", 0.1952, 0.8813, 0.2943], ["S", "2i", 0.2718, 0.1349, 0.7001], ["S", "2i", 0.4292, 0.2511, 1.002], ["S", "2i", 0.4362, 0.6152, 0.6471]], "relaxed_in": "r²SCAN+rVV10", "starting_structure": "a calculated one from the Open Quantum Materials Database"}, "values": {"filled_shells": {"Rb 4p": {"electrons_per_atom": 6.0, "centre_eV": -9.86, "lower_mark_eV": -10.0, "upper_mark_eV": -9.8}, "Ge 4s": {"electrons_per_atom": 1.2, "centre_eV": -9.53, "lower_mark_eV": -14.3, "upper_mark_eV": -5.5}, "Ge 4p": {"electrons_per_atom": 2.2, "centre_eV": null, "lower_mark_eV": null, "upper_mark_eV": -1.8}, "Nb 4d": {"electrons_per_atom": 3.7, "centre_eV": null, "lower_mark_eV": null, "upper_mark_eV": -1.0}, "S 3p": {"electrons_per_atom": 4.6, "centre_eV": -1.95, "lower_mark_eV": -4.4, "upper_mark_eV": -0.3}}, "shares_within_0.3_eV_of_the_valence_band_top_percent": {"S 3p": 94, "Nb 4d": 3, "Ge 4p": 1, "the rest": 2}, "shares_within_0.3_eV_of_the_conduction_band_bottom_percent": {"Nb 4d": 69, "S 3p": 23, "the rest": 8}, "shares_of_the_highest_filled_state_percent": {"S 3p": 96, "Nb 4d": 1, "the rest": 3}, "shares_of_the_lowest_empty_state_percent": {"Nb 4d": 73, "S 3p": 18, "the rest": 8}}, "ground_state": {"method": "r²SCAN+rVV10", "program": "our DFT code", "energy_above_hull_meV_per_atom": 17, "magnetic_order": "none"}, "notes_on_the_results": {"notes": ["Part of Ge 4p lies far down, among the s bands, which pull its lower mark down to −12.4 eV, and can pull its centre too, which comes out at −6.09 eV, so neither is given as a value.", "Part of Nb 4d lies far down, among the s bands, which pull its lower mark down to −9.0 eV, and can pull its centre too, which comes out at −2.99 eV, so neither is given as a value.", "The highest energy at which Rb 4p holds most of the states is −9.77 eV, and the next band begins 2.15 eV above that."]}, "run_times": {"this_property": ["Our DFT code, r²SCAN+rVV10 single point with density of states (16 atoms, 48 k-points, 504-point k-mesh for the density of states): 60 s on 16 vCPUs (Intel Xeon)."]}}